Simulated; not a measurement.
{"formula": "Cu14AlSi", "space_group": "Amm2", "property": "orbital make-up of the electronic states", "method": {"name": "r²SCAN, with Löwdin's projections of the states", "program": "our DFT code", "known_error": "In our tests on 61 crystals, our DFT code and VASP agreed within 0.05 eV on a centre and 1 point on a share nine times in ten, but another choice of orbitals often changes a share by 10 to 60% of itself, and typically moves a centre by 0.1 eV, or by 0.3 for an early metal's d and 0.7 for a metal's p."}, "notes": ["Our DFT code projects the states on free atoms' orbitals, made orthogonal by Löwdin's method, and our own script averages over energy, so counts and shares are approximate.", "A shell's centre is the mean energy of the middle 80% of its filled states, over all its element's atoms, and its marks are the means around their 10% and 90% points. Its count includes its share of the bonds, so a formally empty shell has one too.", "Energies are from the Fermi level, and states are counted down to −12 eV, or −17 for Al 3p and Si 3p. A shell may have gaps between its marks, so its centre is a mean and needn't be a level. Weight in a distant band can pull a mark far out, and the centre too.", "Densities of states are of both spins, and are converged to about 5%, except beside narrow peaks and in dips. Those at the Fermi level are averaged over about 0.1 eV, so beside a steep edge they take in its tail."], "caution": "Some of these results are doubtful; see the notes after them.", "structure": {"cell": {"a": 8.262, "b": 5.185, "c": 8.716}, "sites": [["Cu", "2a", 0, 0, 0], ["Cu", "2a", 0, 0, 0.4996], ["Cu", "4c", 0.2454, 0, 0.6716], ["Cu", "4c", 0.2507, 0, 0.1716], ["Cu", "4d", 0, 0.2485, 0.2501], ["Cu", "4e", 0.5, 0.2481, 0.5931], ["Cu", "8f", 0.25, 0.2487, 0.4211], ["Al", "2b", 0.5, 0, 0.8427], ["Si", "2b", 0.5, 0, 0.3441]], "relaxed_in": "r²SCAN", "starting_structure": "a calculated one from the Alexandria database"}, "values": {"filled_shells": {"Cu 3d": {"electrons_per_atom": 9.8, "centre_eV": -3.2, "lower_mark_eV": -4.8, "upper_mark_eV": -1.9}, "Al 3p": {"electrons_per_atom": 2.8, "centre_eV": -4.67, "lower_mark_eV": -9.2, "upper_mark_eV": -0.8}, "Si 3p": {"electrons_per_atom": 3.3, "centre_eV": -4.79, "lower_mark_eV": -8.1, "upper_mark_eV": -0.8}}, "states_at_the_fermi_level_per_eV_per_atom": 0.32, "mean_states_per_eV_per_atom_in_ranges_from_the_fermi_level": {"−1.5 to 0 eV": 0.37, "−0.3 to 0 eV": 0.33, "0 to 0.3 eV": 0.28, "0 to 1.5 eV": 0.25}, "shares_at_the_fermi_level_percent": {"Cu 3d": 29, "Si 3p": 7, "Al 3p": 7, "the rest": 57}, "states_at_the_fermi_level_per_eV_per_atom_of_its_element": {"Cu 3d": 0.1, "Al 3p": 0.33, "Si 3p": 0.37}}, "ground_state": {"method": "r²SCAN", "program": "our DFT code", "energy_above_hull_meV_per_atom": 37, "magnetic_order": "none"}, "notes_on_the_results": {"notes": ["Within 1.5 eV of the Fermi level the density of states, per eV and atom and averaged over about 0.1 eV, is highest (0.58) at the lower end of that range. Within 1.5 eV of the Fermi level it is lowest (0.22) at the upper end of that range.", "The rest of the states lies in shells that aren't named, such as most elements' outer s, or in no orbital, as between the atoms. At the Fermi level it is so large that the named shells are a poor description. Most metals' empty p shells aren't projected on, so their neighbours' counts and shares take in part of that weight."]}, "run_times": {"this_property": ["Our DFT code, r²SCAN single point with density of states (16 atoms, 320 k-points, 1,800-point k-mesh for the density of states): 2.7 min on 16 vCPUs (Intel Xeon)."]}}